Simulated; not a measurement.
{"formula": "Pt5GaSi", "space_group": "P4/mmm", "property": "plasma frequency and Fermi velocity", "method": {"name": "r²SCAN", "program": "The DFT code and BoltzTraP2 26.3.1", "known_error": "In our tests on 28 metals, its plasma frequencies missed the measured ones by 13% in the median and were mostly too high, most of all in the magnets Fe and FeSn, at 1.7 and 2.6 times the measured."}, "notes": ["BoltzTraP2 interpolated the bands from 450 irreducible k-points. The sums over the Fermi surface are at 300 K, without spin–orbit coupling. The plasma frequency is Drude's, unscreened. All electrons are taken to have one mean free path λ, which isn't calculated. Correlations that make electrons heavier are left out."], "structure": {"cell": {"a": 3.909, "c": 6.958}, "sites": [["Pt", "1a", 0, 0, 0], ["Pt", "4i", 0, 0.5, 0.2887], ["Ga", "1c", 0.5, 0.5, 0], ["Si", "1b", 0, 0, 0.5]], "relaxed_in": "r²SCAN", "starting_structure": "a calculated one from the Alexandria database"}, "values": {"plasma_frequency_eV": 4.39, "rms_fermi_velocity_1e5_m_per_s": 4.99, "resistivity_times_mean_free_path_1e-16_ohm_m2": 13.9, "lowest_plasma_frequency_eV": 4.26, "highest_plasma_frequency_eV": 4.46, "resistivity_times_mean_free_path_along_best_axis_1e-16_ohm_m2": 13.7, "resistivity_times_mean_free_path_along_worst_axis_1e-16_ohm_m2": 14.5}, "ground_state": {"method": "r²SCAN", "program": "dft", "energy_above_hull_meV_per_atom": 30, "magnetic_order": "none"}, "notes_on_the_results": {"notes": ["The plasma frequency is 4.46 eV in the ab plane and 4.26 along c, with a root mean square of 4.39. On their own k-mesh, these sums have 0.45 states per eV and atom at the Fermi level.", "The resistivity times λ is 13.7 × 10⁻¹⁶ Ω m² in the ab plane and 14.5 along c, with a harmonic mean of 13.9."]}, "run_times": {"this_property": ["r²SCAN single point with band energies, 2 runs (7 atoms, 392 k-points): 13 s (bands at 84 k-points) and 16 s (bands at 192 k-points) on 4 vCPUs (AMD EPYC).", "r²SCAN single point with band energies, 3 runs (7 atoms, 392 k-points): from 8 s to 10 s (both of those: bands at 320 k-points) on 16 vCPUs (AMD EPYC), summing to 26 s.", "BoltzTraP2, band interpolation and Boltzmann transport, 3 runs (7 atoms, 5 bands): from 8 s (84 irreducible k-points) to 12 s (450 irreducible k-points) on 4 vCPUs (AMD EPYC), summing to 28 s.", "Together these used 11 vCPU-minutes."]}}